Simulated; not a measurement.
{"formula": "K4GeO4", "space_group": "P2_1/c", "property": "electric field gradients and quadrupole couplings", "method": {"name": "r²SCAN", "program": "dft", "known_error": "In our tests on 74 crystals, 83 quadrupole couplings of various elements lay typically 10% from the measured ones, and within 25% four times in five, though small ones can be far off."}, "notes": ["The gradients are for atoms at rest. Vzz is the tensor's principal value of largest size. A coupling is the size of eQVzz/h, for the isotope's tabulated quadrupole moment Q (Stone, IAEA, INDC(NDS)-0833, 2021). A site's number counts its element's sites in the structure's order.", "The remaining notes are on the crystal's structure and ground state.", "The gap in r²SCAN is typically 20 to 30% too narrow, by our tests."], "structure": {"cell": {"a": 10.436, "b": 6.548, "c": 10.475, "beta": 111.76}, "sites": [["K", "4e", 0.0599, 0.0903, 0.197], ["K", "4e", 0.1627, 0.6057, 0.0831], ["K", "4e", 0.3672, 0.6708, 0.8884], ["K", "4e", 0.4298, 0.1999, 0.7977], ["Ge", "4e", 0.2415, 0.1341, 0.9903], ["O", "4e", 0.0784, 0.2602, 0.4673], ["O", "4e", 0.2227, 0.4981, 0.3369], ["O", "4e", 0.3039, 0.5315, 0.6357], ["O", "4e", 0.362, 0.1619, 0.5186]], "relaxed_in": "r²SCAN", "starting_structure": "a measured one from the Crystallography Open Database"}, "values": {"sites": {"K1": {"Vzz_1e21_V_per_m2": 4.42, "asymmetry": 0.32, "Vzz_axis": "at 61° to its shortest bond (to O)", "isotope": "39K", "quadrupole_coupling_size_MHz": 6.44, "highest_NQR_line_MHz": 3.28}, "K2": {"Vzz_1e21_V_per_m2": -2.78, "asymmetry": 0.8, "Vzz_axis": "at 68° to its shortest bond (to O)", "isotope": "39K", "quadrupole_coupling_size_MHz": 4.05, "highest_NQR_line_MHz": 2.23}, "K3": {"Vzz_1e21_V_per_m2": -3.68, "asymmetry": 0.18, "Vzz_axis": "towards a neighbouring O", "isotope": "39K", "quadrupole_coupling_size_MHz": 5.36, "highest_NQR_line_MHz": 2.69}, "K4": {"Vzz_1e21_V_per_m2": 3.12, "asymmetry": 0.42, "Vzz_axis": "at 50° to its shortest bond (to O)", "isotope": "39K", "quadrupole_coupling_size_MHz": 4.54, "highest_NQR_line_MHz": 2.34}, "Ge": {"Vzz_1e21_V_per_m2": 1.65, "asymmetry": 0.45, "isotope": "73Ge", "quadrupole_coupling_size_MHz": 7.84, "highest_NQR_line_MHz": 1.28}, "O1": {"Vzz_1e21_V_per_m2": 8.41, "asymmetry": 0.11, "isotope": "17O", "quadrupole_coupling_size_MHz": 5.2, "highest_NQR_line_MHz": 1.56}, "O2": {"Vzz_1e21_V_per_m2": 7.95, "asymmetry": 0.15, "isotope": "17O", "quadrupole_coupling_size_MHz": 4.92, "highest_NQR_line_MHz": 1.47}, "O3": {"Vzz_1e21_V_per_m2": 8.16, "asymmetry": 0.18, "isotope": "17O", "quadrupole_coupling_size_MHz": 5.05, "highest_NQR_line_MHz": 1.51}, "O4": {"Vzz_1e21_V_per_m2": 7.95, "asymmetry": 0.11, "isotope": "17O", "quadrupole_coupling_size_MHz": 4.92, "highest_NQR_line_MHz": 1.47}}}, "ground_state": {"method": "r²SCAN", "program": "dft", "energy_above_hull_meV_per_atom": 0, "magnetic_order": "none"}, "run_times": {"this_property": ["r²SCAN single point with electric field gradients (36 atoms, 60 k-points): 20 s on 16 vCPUs (AMD EPYC)."]}}